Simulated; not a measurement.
{"formula": "K2WCl2F4", "space_group": "C2/m", "property": "Bader charges", "method": {"name": "r²SCAN+U (U = 3 eV on W), with Bader's analysis of the density", "program": "our DFT code", "known_error": "In our tests on over 100 crystals, our DFT code's and VASP's mean charges of an element differed by 0.01 e in the median, and by about 0.3 e at most, in perchlorates, where our DFT code's match a calculation with all the electrons."}, "notes": ["A Bader charge is not an oxidation state: in a salt it's usually smaller, and in an alloy it also counts how the atoms share the space.", "Our own script averages the atoms' charges, and gives any maximum of the density on a bond between two like atoms of a non-metal or metalloid to those atoms.", "The values leave out spin–orbit coupling.", "The remaining notes are on the crystal's structure and ground state.", "The gap in r²SCAN+U may be too narrow, but a U on Mo or W can also open a gap in a crystal that is really a metal.", "The magnetic orders were compared without spin–orbit coupling, which is strong on W, and can change which is lowest.", "r²SCAN+U can choose the wrong magnetic order, or give one to a crystal that really has none."], "caution": "The crystal's structure or ground state is in some doubt; see the notes after the results.", "structure": {"cell": {"a": 11.896, "b": 5.975, "c": 5.042, "beta": 93.68}, "sites": [["K", "4i", 0.362, 0, 0.3477], ["W", "2a", 0, 0, 0], ["Cl", "4i", 0.1869, 0, 0.8222], ["F", "8j", 0.0493, 0.2371, 0.2472]], "relaxed_in": "r²SCAN+U (U = 3 eV on W)", "starting_structure": "a calculated one from the Alexandria database"}, "values": {"mean_charges_e": {"K": 0.9, "W": 2.58, "Cl": -0.69, "F": -0.75}, "mean_basin_volumes_Å3": {"K": 20.2, "W": 11.8, "Cl": 31.2, "F": 16.0}}, "ground_state": {"method": "r²SCAN+U", "program": "our DFT code", "energy_above_hull_meV_per_atom": 0, "magnetic_order": "antiferromagnetic", "kind_of_order_is_decided_in_this_method": false}, "notes_on_the_results": {"notes": ["The remaining notes are on the crystal's structure and ground state.", "The lowest calculated mixture of competing phases rests on the fitted energy of W, with which that metal's compounds are usually off by 0.1 eV for each of its atoms, and seldom by over 0.3. Alloys and other metal-rich compounds of W are left out in r²SCAN+U, and one of them might lower the mixture.", "The magnetic order is undecided, since the lowest states are too close to rank with confidence.", "The gap depends on the order: in r²SCAN+U and on the same k-points, another state, with a net moment of 2.0 μB per formula unit, has a gap that is 0.14 eV narrower."]}, "run_times": {"this_property": ["Our DFT code, r²SCAN+U single point with Bader charges (18 atoms, 120 k-points, spin-polarised): 43 s on 16 vCPUs (Intel Xeon)."]}}